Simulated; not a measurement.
{"formula": "Sn3(BF4)F5", "space_group": "P2_1/c", "property": "infrared spectrum", "method": {"name": "r²SCAN+rVV10, from the harmonic vibrations at Γ and the Born charges, with the response to a field in r²SCAN", "program": "dft", "known_error": "In our tests of r²SCAN on 200 measured infrared and Raman lines of 41 crystals, half of the frequencies were within 1.6% and nine in ten within 7%, soft ones worst, but no intensity was compared with a measurement."}, "notes": ["By symmetry, the optical modes are 39Ag + 39Bg, seen in Raman spectra alone; and 38Au + 37Bu, seen in infrared spectra alone.", "Only a few kinds of bond are examined in naming a mode's motion, so it may also stretch others.", "The lines are at their harmonic, transverse frequencies. Stability away from Γ wasn't calculated. Intensities are areas, averaged over directions and for a mole of the formula as it's written. A relative one has the largest as 100, and is null where symmetry forbids the line. Brackets give the direction of the field that is absorbed. Only the main shares of the kinetic energy are given.", "The values leave out spin–orbit coupling.", "The remaining notes are on the crystal's structure and ground state.", "The gap of a halide in r²SCAN+rVV10 is typically 25 to 35% too narrow, by our tests."], "caution": "Some of these results are doubtful; see the notes after them.", "values": {"infrared_active_lines": 75, "strongest_line_cm-1": 999, "its_intensity_km_per_mol": 956, "total_intensity_km_per_mol": 5945, "highest_polar_longitudinal_frequency_cm-1": 1173, "lines": [{"frequency_cm-1": 7, "symmetry": "Bg", "relative_intensity": null, "raman_active": true, "kinetic_energy": "F 58%, Sn 40%"}, {"frequency_cm-1": 24, "symmetry": "Bu (⊥ b)", "relative_intensity": 1, "raman_active": false, "kinetic_energy": "F 94%", "motion": "turns BF₄ groups"}, {"frequency_cm-1": 35, "symmetry": "Ag", "relative_intensity": null, "raman_active": true, "kinetic_energy": "Sn 63%, F 36%"}, {"frequency_cm-1": 35, "symmetry": "Bg", "relative_intensity": null, "raman_active": true, "kinetic_energy": "F 55%, Sn 44%"}, {"frequency_cm-1": 40, "symmetry": "Au (∥ b)", "relative_intensity": 0, "raman_active": false, "kinetic_energy": "F 89%", "motion": "turns BF₄ groups"}, {"frequency_cm-1": 42, "symmetry": "Bg", "relative_intensity": null, "raman_active": true, "kinetic_energy": "Sn 66%, F 34%"}, {"frequency_cm-1": 42, "symmetry": "Ag", "relative_intensity": null, "raman_active": true, "kinetic_energy": "F 61%, Sn 36%"}, {"frequency_cm-1": 45, "symmetry": "Bu (⊥ b)", "relative_intensity": 1, "raman_active": false, "kinetic_energy": "Sn 79%, F 20%"}, {"frequency_cm-1": 46, "symmetry": "Bu (⊥ b)", "relative_intensity": 0, "raman_active": false, "kinetic_energy": "F 95%", "motion": "turns BF₄ groups"}, {"frequency_cm-1": 46, "symmetry": "Ag", "relative_intensity": null, "raman_active": true, "kinetic_energy": "F 65%, Sn 34%"}, {"frequency_cm-1": 47, "symmetry": "Au (∥ b)", "relative_intensity": 0, "raman_active": false, "kinetic_energy": "Sn 67%, F 33%"}, {"frequency_cm-1": 49, "symmetry": "Bg", "relative_intensity": null, "raman_active": true, "kinetic_energy": "F 71%, Sn 28%", "motion": "turns BF₄ groups"}, {"frequency_cm-1": 52, "symmetry": "Au (∥ b)", "relative_intensity": 3, "raman_active": false, "kinetic_energy": "F 67%, Sn 29%"}, {"frequency_cm-1": 53, "symmetry": "Ag", "relative_intensity": null, "raman_active": true, "kinetic_energy": "F 66%, Sn 33%"}, {"frequency_cm-1": 54, "symmetry": "Bg", "relative_intensity": null, "raman_active": true, "kinetic_energy": "F 50%, Sn 47%"}, {"frequency_cm-1": 56, "symmetry": "Ag", "relative_intensity": null, "raman_active": true, "kinetic_energy": "Sn 63%, F 36%"}, {"frequency_cm-1": 57, "symmetry": "Au (∥ b)", "relative_intensity": 1, "raman_active": false, "kinetic_energy": "Sn 83%, F 16%"}, {"frequency_cm-1": 59, "symmetry": "Bu (⊥ b)", "relative_intensity": 2, "raman_active": false, "kinetic_energy": "F 84%"}, {"frequency_cm-1": 61, "symmetry": "Au (∥ b)", "relative_intensity": 3, "raman_active": false, "kinetic_energy": "F 72%, Sn 23%"}, {"frequency_cm-1": 61, "symmetry": "Ag", "relative_intensity": null, "raman_active": true, "kinetic_energy": "F 62%, Sn 35%"}, {"frequency_cm-1": 64, "symmetry": "Bg", "relative_intensity": null, "raman_active": true, "kinetic_energy": "F 63%, Sn 33%"}, {"frequency_cm-1": 66, "symmetry": "Ag", "relative_intensity": null, "raman_active": true, "kinetic_energy": "Sn 66%, F 33%"}, {"frequency_cm-1": 66, "symmetry": "Bu (⊥ b)", "relative_intensity": 6, "raman_active": false, "kinetic_energy": "F 85%", "motion": "turns BF₄ groups"}, {"frequency_cm-1": 68, "symmetry": "Au (∥ b)", "relative_intensity": 0, "raman_active": false, "kinetic_energy": "Sn 54%, F 45%"}, {"frequency_cm-1": 70, "symmetry": "Au (∥ b)", "relative_intensity": 4, "raman_active": false, "kinetic_energy": "F 77%, Sn 20%"}, {"frequency_cm-1": 70, "symmetry": "Ag", "relative_intensity": null, "raman_active": true, "kinetic_energy": "Sn 62%, F 35%"}, {"frequency_cm-1": 71, "symmetry": "Bg", "relative_intensity": null, "raman_active": true, "kinetic_energy": "F 61%, Sn 34%"}, {"frequency_cm-1": 72, "symmetry": "Ag", "relative_intensity": null, "raman_active": true, "kinetic_energy": "F 77%, Sn 20%"}, {"frequency_cm-1": 75, "symmetry": "Bu (⊥ b)", "relative_intensity": 6, "raman_active": false, "kinetic_energy": "Sn 51%, F 46%"}, {"frequency_cm-1": 75, "symmetry": "Au (∥ b)", "relative_intensity": 0, "raman_active": false, "kinetic_energy": "F 74%, Sn 23%"}, {"frequency_cm-1": 76, "symmetry": "Bg", "relative_intensity": null, "raman_active": true, "kinetic_energy": "F 95%", "motion": "turns BF₄ groups"}, {"frequency_cm-1": 78, "symmetry": "Bg", "relative_intensity": null, "raman_active": true, "kinetic_energy": "F 51%, Sn 45%"}, {"frequency_cm-1": 81, "symmetry": "Ag", "relative_intensity": null, "raman_active": true, "kinetic_energy": "F 68%, Sn 28%"}, {"frequency_cm-1": 81, "symmetry": "Bu (⊥ b)", "relative_intensity": 0, "raman_active": false, "kinetic_energy": "Sn 56%, F 43%"}, {"frequency_cm-1": 83, "symmetry": "Bu (⊥ b)", "relative_intensity": 5, "raman_active": false, "kinetic_energy": "Sn 60%, F 36%"}, {"frequency_cm-1": 84, "symmetry": "Au (∥ b)", "relative_intensity": 0, "raman_active": false, "kinetic_energy": "F 74%, Sn 18%", "motion": "shifts BF₄ groups"}, {"frequency_cm-1": 85, "symmetry": "Bg", "relative_intensity": null, "raman_active": true, "kinetic_energy": "Sn 58%, F 39%"}, {"frequency_cm-1": 87, "symmetry": "Au (∥ b)", "relative_intensity": 4, "raman_active": false, "kinetic_energy": "Sn 50%, F 49%"}, {"frequency_cm-1": 89, "symmetry": "Bg", "relative_intensity": null, "raman_active": true, "kinetic_energy": "Sn 57%, F 40%"}, {"frequency_cm-1": 92, "symmetry": "Bu (⊥ b)", "relative_intensity": 3, "raman_active": false, "kinetic_energy": "F 60%, Sn 36%"}, {"frequency_cm-1": 94, "symmetry": "Ag", "relative_intensity": null, "raman_active": true, "kinetic_energy": "F 71%, Sn 25%"}, {"frequency_cm-1": 95, "symmetry": "Au (∥ b)", "relative_intensity": 2, "raman_active": false, "kinetic_energy": "Sn 68%, F 31%"}, {"frequency_cm-1": 96, "symmetry": "Bg", "relative_intensity": null, "raman_active": true, "kinetic_energy": "F 50%, Sn 49%"}, {"frequency_cm-1": 97, "symmetry": "Bu (⊥ b)", "relative_intensity": 0, "raman_active": false, "kinetic_energy": "F 57%, Sn 42%"}, {"frequency_cm-1": 98, "symmetry": "Ag", "relative_intensity": null, "raman_active": true, "kinetic_energy": "Sn 52%, F 44%"}, {"frequency_cm-1": 101, "symmetry": "Ag", "relative_intensity": null, "raman_active": true, "kinetic_energy": "Sn 54%, F 44%"}, {"frequency_cm-1": 103, "symmetry": "Au (∥ b)", "relative_intensity": 2, "raman_active": false, "kinetic_energy": "Sn 65%, F 34%"}, {"frequency_cm-1": 104, "symmetry": "Bu (⊥ b)", "relative_intensity": 4, "raman_active": false, "kinetic_energy": "Sn 51%, F 48%"}, {"frequency_cm-1": 107, "symmetry": "Bg", "relative_intensity": null, "raman_active": true, "kinetic_energy": "Sn 61%, F 38%"}, {"frequency_cm-1": 110, "symmetry": "Ag", "relative_intensity": null, "raman_active": true, "kinetic_energy": "Sn 61%, F 38%"}, {"frequency_cm-1": 111, "symmetry": "Au (∥ b)", "relative_intensity": 0, "raman_active": false, "kinetic_energy": "Sn 51%, F 48%"}, {"frequency_cm-1": 112, "symmetry": "Bu (⊥ b)", "relative_intensity": 0, "raman_active": false, "kinetic_energy": "Sn 70%, F 29%"}, {"frequency_cm-1": 118, "symmetry": "Ag", "relative_intensity": null, "raman_active": true, "kinetic_energy": "F 89%"}, {"frequency_cm-1": 118, "symmetry": "Bu (⊥ b)", "relative_intensity": 4, "raman_active": false, "kinetic_energy": "F 63%, Sn 37%"}, {"frequency_cm-1": 121, "symmetry": "Bg", "relative_intensity": null, "raman_active": true, "kinetic_energy": "Sn 68%, F 31%"}, {"frequency_cm-1": 125, "symmetry": "Au (∥ b)", "relative_intensity": 2, "raman_active": false, "kinetic_energy": "Sn 73%, F 27%"}, {"frequency_cm-1": 127, "symmetry": "Ag", "relative_intensity": null, "raman_active": true, "kinetic_energy": "Sn 61%, F 38%"}, {"frequency_cm-1": 129, "symmetry": "Bg", "relative_intensity": null, "raman_active": true, "kinetic_energy": "Sn 59%, F 40%"}, {"frequency_cm-1": 138, "symmetry": "Bu (⊥ b)", "relative_intensity": 8, "raman_active": false, "kinetic_energy": "F 64%, Sn 36%"}, {"frequency_cm-1": 140, "symmetry": "Bu (⊥ b)", "relative_intensity": 0, "raman_active": false, "kinetic_energy": "Sn 62%, F 37%"}, {"frequency_cm-1": 142, "symmetry": "Ag", "relative_intensity": null, "raman_active": true, "kinetic_energy": "F 79%, Sn 21%"}, {"frequency_cm-1": 143, "symmetry": "Bg", "relative_intensity": null, "raman_active": true, "kinetic_energy": "F 68%, Sn 32%"}, {"frequency_cm-1": 145, "symmetry": "Au (∥ b)", "relative_intensity": 0, "raman_active": false, "kinetic_energy": "F 72%, Sn 28%"}, {"frequency_cm-1": 149, "symmetry": "Au (∥ b)", "relative_intensity": 4, "raman_active": false, "kinetic_energy": "F 89%"}, {"frequency_cm-1": 149, "symmetry": "Bu (⊥ b)", "relative_intensity": 8, "raman_active": false, "kinetic_energy": "F 88%"}, {"frequency_cm-1": 154, "symmetry": "Ag", "relative_intensity": null, "raman_active": true, "kinetic_energy": "F 67%, Sn 33%"}, {"frequency_cm-1": 154, "symmetry": "Bg", "relative_intensity": null, "raman_active": true, "kinetic_energy": "F 89%"}, {"frequency_cm-1": 157, "symmetry": "Au (∥ b)", "relative_intensity": 0, "raman_active": false, "kinetic_energy": "F 90%"}, {"frequency_cm-1": 166, "symmetry": "Bg", "relative_intensity": null, "raman_active": true, "kinetic_energy": "F 84%, Sn 16%"}, {"frequency_cm-1": 175, "symmetry": "Au (∥ b)", "relative_intensity": 0, "raman_active": false, "kinetic_energy": "F 91%"}, {"frequency_cm-1": 181, "symmetry": "Bu (⊥ b)", "relative_intensity": 0, "raman_active": false, "kinetic_energy": "F 81%, Sn 19%"}, {"frequency_cm-1": 183, "symmetry": "Ag", "relative_intensity": null, "raman_active": true, "kinetic_energy": "F 79%, Sn 20%"}, {"frequency_cm-1": 184, "symmetry": "Bg", "relative_intensity": null, "raman_active": true, "kinetic_energy": "F 81%, Sn 18%"}, {"frequency_cm-1": 185, "symmetry": "Au (∥ b)", "relative_intensity": 0, "raman_active": false, "kinetic_energy": "F 72%, Sn 28%"}, {"frequency_cm-1": 189, "symmetry": "Bg", "relative_intensity": null, "raman_active": true, "kinetic_energy": "F 96%"}, {"frequency_cm-1": 189, "symmetry": "Bu (⊥ b)", "relative_intensity": 2, "raman_active": false, "kinetic_energy": "F 82%, Sn 18%"}, {"frequency_cm-1": 206, "symmetry": "Bg", "relative_intensity": null, "raman_active": true, "kinetic_energy": "F 86%"}, {"frequency_cm-1": 206, "symmetry": "Ag", "relative_intensity": null, "raman_active": true, "kinetic_energy": "F 94%"}, {"frequency_cm-1": 206, "symmetry": "Bu (⊥ b)", "relative_intensity": 8, "raman_active": false, "kinetic_energy": "F 93%"}, {"frequency_cm-1": 211, "symmetry": "Ag", "relative_intensity": null, "raman_active": true, "kinetic_energy": "F 90%"}, {"frequency_cm-1": 220, "symmetry": "Au (∥ b)", "relative_intensity": 7, "raman_active": false, "kinetic_energy": "F 92%"}, {"frequency_cm-1": 221, "symmetry": "Bg", "relative_intensity": null, "raman_active": true, "kinetic_energy": "F 86%"}, {"frequency_cm-1": 230, "symmetry": "Ag", "relative_intensity": null, "raman_active": true, "kinetic_energy": "F 74%, Sn 26%"}, {"frequency_cm-1": 232, "symmetry": "Au (∥ b)", "relative_intensity": 22, "raman_active": false, "kinetic_energy": "F 74%, Sn 25%"}, {"frequency_cm-1": 236, "symmetry": "Ag", "relative_intensity": null, "raman_active": true, "kinetic_energy": "F 87%"}, {"frequency_cm-1": 237, "symmetry": "Bu (⊥ b)", "relative_intensity": 5, "raman_active": false, "kinetic_energy": "F 88%"}, {"frequency_cm-1": 240, "symmetry": "Au (∥ b)", "relative_intensity": 9, "raman_active": false, "kinetic_energy": "F 85%"}, {"frequency_cm-1": 252, "symmetry": "Bu (⊥ b)", "relative_intensity": 7, "raman_active": false, "kinetic_energy": "F 80%, Sn 19%"}, {"frequency_cm-1": 254, "symmetry": "Bg", "relative_intensity": null, "raman_active": true, "kinetic_energy": "F 80%, Sn 20%"}, {"frequency_cm-1": 257, "symmetry": "Au (∥ b)", "relative_intensity": 0, "raman_active": false, "kinetic_energy": "F 82%, Sn 18%"}, {"frequency_cm-1": 270, "symmetry": "Bu (⊥ b)", "relative_intensity": 12, "raman_active": false, "kinetic_energy": "F 83%, Sn 17%"}, {"frequency_cm-1": 273, "symmetry": "Ag", "relative_intensity": null, "raman_active": true, "kinetic_energy": "F 86%"}, {"frequency_cm-1": 281, "symmetry": "Au (∥ b)", "relative_intensity": 18, "raman_active": false, "kinetic_energy": "F 92%", "motion": "stretches Sn–F"}, {"frequency_cm-1": 281, "symmetry": "Ag", "relative_intensity": null, "raman_active": true, "kinetic_energy": "F 85%", "motion": "stretches Sn–F"}, {"frequency_cm-1": 282, "symmetry": "Bg", "relative_intensity": null, "raman_active": true, "kinetic_energy": "F 76%, Sn 23%", "motion": "stretches Sn–F"}, {"frequency_cm-1": 299, "symmetry": "Bu (⊥ b)", "relative_intensity": 3, "raman_active": false, "kinetic_energy": "F 84%, Sn 16%", "motion": "stretches Sn–F"}, {"frequency_cm-1": 311, "symmetry": "Bg", "relative_intensity": null, "raman_active": true, "kinetic_energy": "F 91%", "motion": "stretches Sn–F"}, {"frequency_cm-1": 317, "symmetry": "Au (∥ b)", "relative_intensity": 0, "raman_active": false, "kinetic_energy": "F 95%", "motion": "stretches Sn–F"}, {"frequency_cm-1": 319, "symmetry": "Ag", "relative_intensity": null, "raman_active": true, "kinetic_energy": "F 96%", "motion": "stretches Sn–F"}, {"frequency_cm-1": 323, "symmetry": "Bu (⊥ b)", "relative_intensity": 38, "raman_active": false, "kinetic_energy": "F 95%", "motion": "stretches Sn–F"}, {"frequency_cm-1": 334, "symmetry": "Bg", "relative_intensity": null, "raman_active": true, "kinetic_energy": "F 95%", "motion": "stretches Sn–F"}, {"frequency_cm-1": 335, "symmetry": "Ag", "relative_intensity": null, "raman_active": true, "kinetic_energy": "F 96%", "motion": "stretches Sn–F"}, {"frequency_cm-1": 340, "symmetry": "Au (∥ b)", "relative_intensity": 3, "raman_active": false, "kinetic_energy": "F 97%", "motion": "bends BF₄ groups"}, {"frequency_cm-1": 342, "symmetry": "Bu (⊥ b)", "relative_intensity": 11, "raman_active": false, "kinetic_energy": "F 98%", "motion": "bends BF₄ groups"}, {"frequency_cm-1": 342, "symmetry": "Bg", "relative_intensity": null, "raman_active": true, "kinetic_energy": "F 99%", "motion": "bends BF₄ groups"}, {"frequency_cm-1": 342, "symmetry": "Au (∥ b)", "relative_intensity": 0, "raman_active": false, "kinetic_energy": "F 96%", "motion": "stretches Sn–F"}, {"frequency_cm-1": 343, "symmetry": "Bu (⊥ b)", "relative_intensity": 2, "raman_active": false, "kinetic_energy": "F 99%", "motion": "bends BF₄ groups"}, {"frequency_cm-1": 345, "symmetry": "Bg", "relative_intensity": null, "raman_active": true, "kinetic_energy": "F 99%", "motion": "bends BF₄ groups"}, {"frequency_cm-1": 345, "symmetry": "Ag", "relative_intensity": null, "raman_active": true, "kinetic_energy": "F 99%", "motion": "bends BF₄ groups"}, {"frequency_cm-1": 347, "symmetry": "Ag", "relative_intensity": null, "raman_active": true, "kinetic_energy": "F 98%", "motion": "bends BF₄ groups"}, {"frequency_cm-1": 348, "symmetry": "Au (∥ b)", "relative_intensity": 2, "raman_active": false, "kinetic_energy": "F 97%", "motion": "bends BF₄ groups"}, {"frequency_cm-1": 357, "symmetry": "Bu (⊥ b)", "relative_intensity": 11, "raman_active": false, "kinetic_energy": "F 93%", "motion": "stretches Sn–F"}, {"frequency_cm-1": 357, "symmetry": "Ag", "relative_intensity": null, "raman_active": true, "kinetic_energy": "F 92%", "motion": "stretches Sn–F"}, {"frequency_cm-1": 363, "symmetry": "Bg", "relative_intensity": null, "raman_active": true, "kinetic_energy": "F 89%", "motion": "stretches Sn–F"}, {"frequency_cm-1": 366, "symmetry": "Bu (⊥ b)", "relative_intensity": 2, "raman_active": false, "kinetic_energy": "F 94%", "motion": "stretches Sn–F"}, {"frequency_cm-1": 381, "symmetry": "Bg", "relative_intensity": null, "raman_active": true, "kinetic_energy": "F 90%", "motion": "stretches Sn–F"}, {"frequency_cm-1": 388, "symmetry": "Au (∥ b)", "relative_intensity": 10, "raman_active": false, "kinetic_energy": "F 91%", "motion": "stretches Sn–F"}, {"frequency_cm-1": 389, "symmetry": "Bu (⊥ b)", "relative_intensity": 79, "raman_active": false, "kinetic_energy": "F 91%", "motion": "stretches Sn–F"}, {"frequency_cm-1": 420, "symmetry": "Au (∥ b)", "relative_intensity": 0, "raman_active": false, "kinetic_energy": "F 92%", "motion": "stretches Sn–F"}, {"frequency_cm-1": 422, "symmetry": "Ag", "relative_intensity": null, "raman_active": true, "kinetic_energy": "F 92%", "motion": "stretches Sn–F"}, {"frequency_cm-1": 426, "symmetry": "Bg", "relative_intensity": null, "raman_active": true, "kinetic_energy": "F 92%", "motion": "stretches Sn–F"}, {"frequency_cm-1": 439, "symmetry": "Bg", "relative_intensity": null, "raman_active": true, "kinetic_energy": "F 90%", "motion": "stretches Sn–F"}, {"frequency_cm-1": 441, "symmetry": "Au (∥ b)", "relative_intensity": 0, "raman_active": false, "kinetic_energy": "F 91%", "motion": "stretches Sn–F"}, {"frequency_cm-1": 446, "symmetry": "Bu (⊥ b)", "relative_intensity": 2, "raman_active": false, "kinetic_energy": "F 90%", "motion": "stretches Sn–F"}, {"frequency_cm-1": 465, "symmetry": "Ag", "relative_intensity": null, "raman_active": true, "kinetic_energy": "F 88%", "motion": "stretches Sn–F"}, {"frequency_cm-1": 510, "symmetry": "Bg", "relative_intensity": null, "raman_active": true, "kinetic_energy": "F 91%", "motion": "bends BF₄ groups"}, {"frequency_cm-1": 511, "symmetry": "Au (∥ b)", "relative_intensity": 0, "raman_active": false, "kinetic_energy": "F 91%", "motion": "bends BF₄ groups"}, {"frequency_cm-1": 512, "symmetry": "Bu (⊥ b)", "relative_intensity": 0, "raman_active": false, "kinetic_energy": "F 91%", "motion": "bends BF₄ groups"}, {"frequency_cm-1": 512, "symmetry": "Ag", "relative_intensity": null, "raman_active": true, "kinetic_energy": "F 92%", "motion": "bends BF₄ groups"}, {"frequency_cm-1": 514, "symmetry": "Au (∥ b)", "relative_intensity": 0, "raman_active": false, "kinetic_energy": "F 92%", "motion": "bends BF₄ groups"}, {"frequency_cm-1": 516, "symmetry": "Ag", "relative_intensity": null, "raman_active": true, "kinetic_energy": "F 91%", "motion": "bends BF₄ groups"}, {"frequency_cm-1": 519, "symmetry": "Bu (⊥ b)", "relative_intensity": 0, "raman_active": false, "kinetic_energy": "F 93%", "motion": "bends BF₄ groups"}, {"frequency_cm-1": 519, "symmetry": "Bg", "relative_intensity": null, "raman_active": true, "kinetic_energy": "F 93%", "motion": "bends BF₄ groups"}, {"frequency_cm-1": 520, "symmetry": "Bu (⊥ b)", "relative_intensity": 0, "raman_active": false, "kinetic_energy": "F 93%", "motion": "bends BF₄ groups"}, {"frequency_cm-1": 520, "symmetry": "Ag", "relative_intensity": null, "raman_active": true, "kinetic_energy": "F 93%", "motion": "bends BF₄ groups"}, {"frequency_cm-1": 524, "symmetry": "Bg", "relative_intensity": null, "raman_active": true, "kinetic_energy": "F 93%", "motion": "bends BF₄ groups"}, {"frequency_cm-1": 526, "symmetry": "Au (∥ b)", "relative_intensity": 0, "raman_active": false, "kinetic_energy": "F 92%", "motion": "bends BF₄ groups"}, {"frequency_cm-1": 770, "symmetry": "Bg", "relative_intensity": null, "raman_active": true, "kinetic_energy": "F 99%", "motion": "stretches B–F symmetrically"}, {"frequency_cm-1": 772, "symmetry": "Au (∥ b)", "relative_intensity": 0, "raman_active": false, "kinetic_energy": "F 100%", "motion": "stretches B–F symmetrically"}, {"frequency_cm-1": 772, "symmetry": "Bu (⊥ b)", "relative_intensity": 0, "raman_active": false, "kinetic_energy": "F 100%", "motion": "stretches B–F symmetrically"}, {"frequency_cm-1": 772, "symmetry": "Ag", "relative_intensity": null, "raman_active": true, "kinetic_energy": "F 100%", "motion": "stretches B–F symmetrically"}, {"frequency_cm-1": 999, "symmetry": "Bu (⊥ b)", "relative_intensity": 100, "raman_active": false, "kinetic_energy": "B 82%, F 18%", "motion": "stretches B–F antisymmetrically"}, {"frequency_cm-1": 1000, "symmetry": "Ag", "relative_intensity": null, "raman_active": true, "kinetic_energy": "B 81%, F 19%", "motion": "stretches B–F antisymmetrically"}, {"frequency_cm-1": 1005, "symmetry": "Au (∥ b)", "relative_intensity": 54, "raman_active": false, "kinetic_energy": "B 81%, F 19%", "motion": "stretches B–F antisymmetrically"}, {"frequency_cm-1": 1008, "symmetry": "Au (∥ b)", "relative_intensity": 27, "raman_active": false, "kinetic_energy": "B 81%, F 19%", "motion": "stretches B–F antisymmetrically"}, {"frequency_cm-1": 1014, "symmetry": "Ag", "relative_intensity": null, "raman_active": true, "kinetic_energy": "B 82%, F 18%", "motion": "stretches B–F antisymmetrically"}, {"frequency_cm-1": 1021, "symmetry": "Bg", "relative_intensity": null, "raman_active": true, "kinetic_energy": "B 81%, F 19%", "motion": "stretches B–F antisymmetrically"}, {"frequency_cm-1": 1022, "symmetry": "Bu (⊥ b)", "relative_intensity": 4, "raman_active": false, "kinetic_energy": "B 81%, F 19%", "motion": "stretches B–F antisymmetrically"}, {"frequency_cm-1": 1051, "symmetry": "Bg", "relative_intensity": null, "raman_active": true, "kinetic_energy": "B 81%, F 19%", "motion": "stretches B–F antisymmetrically"}, {"frequency_cm-1": 1099, "symmetry": "Ag", "relative_intensity": null, "raman_active": true, "kinetic_energy": "B 79%, F 21%", "motion": "stretches B–F antisymmetrically"}, {"frequency_cm-1": 1105, "symmetry": "Au (∥ b)", "relative_intensity": 2, "raman_active": false, "kinetic_energy": "B 79%, F 21%", "motion": "stretches B–F antisymmetrically"}, {"frequency_cm-1": 1106, "symmetry": "Bg", "relative_intensity": null, "raman_active": true, "kinetic_energy": "B 79%, F 21%", "motion": "stretches B–F antisymmetrically"}, {"frequency_cm-1": 1134, "symmetry": "Bu (⊥ b)", "relative_intensity": 95, "raman_active": false, "kinetic_energy": "B 79%, F 21%", "motion": "stretches B–F antisymmetrically"}]}, "structure": {"cell": {"a": 9.929, "b": 7.467, "c": 10.668, "beta": 98.03}, "sites": [["Sn", "4e", 0.0555, 0.1576, 0.1805], ["Sn", "4e", 0.2132, 0.6371, 0.0604], ["Sn", "4e", 0.3228, 0.1094, 0.9415], ["B", "4e", 0.4154, 0.5936, 0.8038], ["F", "4e", 0.0489, 0.6115, 0.9066], ["F", "4e", 0.0699, 0.7317, 0.1732], ["F", "4e", 0.18, 0.1249, 0.773], ["F", "4e", 0.1708, 0.5895, 0.4753], ["F", "4e", 0.1872, 0.2742, 0.0176], ["F", "4e", 0.3888, 0.0556, 0.3769], ["F", "4e", 0.3606, 0.5604, 0.6766], ["F", "4e", 0.3479, 0.7434, 0.8458], ["F", "4e", 0.4467, 0.1272, 0.6868]], "relaxed_in": "r²SCAN+rVV10", "starting_structure": "a measured one from the Crystallography Open Database"}, "ground_state": {"method": "r²SCAN+rVV10", "program": "dft", "energy_above_hull_meV_per_atom": 0, "magnetic_order": "none"}, "notes_on_the_results": {"notes": ["The second strongest line, at 1134 cm⁻¹, is 95% as strong as the strongest, so a small error could make them change places.", "The Born charges, as means over directions and each element's atoms, are 3.03 for Sn, 2.78 for B and −1.32 for F. A line's dipole needn't follow from the mean Born charges, since their principal values run from −2.93 to −0.41 for F.", "The polar mode at 24 cm⁻¹ is so soft that a small error in the forces would move it far.", "The lowest vibration at Γ, at 7 cm⁻¹, is too near zero to tell whether the crystal would distort.", "The remaining notes are on the crystal's structure and ground state.", "The crystal's relaxation moved far from the starting structure.", "Its volume ends 7% smaller and its cell's a ends 8% shorter than in the measured structure from which it began. The calculation leaves out thermal and zero-point expansion."]}, "run_times": {"this_property": ["r²SCAN+rVV10 finite-difference Γ-point phonons with their ground state (52 atoms, 18 k-points): 17 min on 16 vCPUs (AMD EPYC).", "r²SCAN DFPT permittivity and Born charges with their ground state (52 atoms, 18 k-points, further k-points of its own for the field's response): 54 s on 16 vCPUs (AMD EPYC).", "Together these used 4.7 vCPU-hours."]}}